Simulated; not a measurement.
{"formula": "K2BaMnV2O8", "space_group": "P-3m1", "property": "refractive index and optical absorption", "method": {"name": "r²SCAN+U by independent particles, moved to HSE06's gap, without excitons, local fields, phonons or spin–orbit coupling", "program": "dft", "known_error": "We have no test on magnets, and in our tests on 54 other crystals with direct gaps over 1.2 eV, it missed the refractive index measured below the gap by 3% on average."}, "notes": ["In a magnet one shift for all transitions is crude, and those within an ion's own shell, which colour many such crystals, are missing.", "The onsets share the error of HSE06's gap. In our tests on 44 magnetic insulators of 3d metals, HSE06 missed the measured gap, mostly an edge of absorption, by 0.7 eV on average, and was usually too wide.", "The remaining notes are on the crystal's structure and ground state.", "In our tests on oxides of divalent Mn or Ni, the gap in r²SCAN with a U was mostly too narrow, by up to 1.8 eV.", "r²SCAN+U can choose the wrong magnetic order, or give one to a crystal that really has none."], "caution": "The crystal's structure or ground state is in some doubt; see the notes after the results.", "values": {"refractive_index_at_long_wavelengths": 1.94, "electronic_permittivity": 3.76, "refractive_index_at_589_nm": 1.99, "refractive_index_at_589_nm_by_polarisation": {"across c": 1.98, "along c": 2.01}, "birefringence_at_long_wavelengths": 0.036, "birefringence_at_589_nm": 0.033, "abbe_number": 26, "onset_of_direct_absorption_at_1_per_μm_eV": 4.26, "onset_above_band_gap_eV": 0.2, "onset_of_direct_absorption_at_10_per_μm_eV": 4.35, "direct_absorption_at_589_nm_per_μm": 0, "efficiency_of_an_ideal_solar_cell_0.5_μm_thick_by_direct_absorption_percent": 0.0}, "structure": {"cell": {"a": 5.707, "c": 7.367}, "sites": [["K", "2d", "1/3", "2/3", 0.3442], ["Ba", "1a", 0, 0, 0], ["Mn", "1b", 0, 0, 0.5], ["V", "2d", "1/3", "2/3", 0.7695], ["O", "2d", "1/3", "2/3", 0.9968], ["O", "6i", 0.1697, 0.8303, 0.6877]], "relaxed_in": "r²SCAN+U (U = 1.7 eV on Mn and 1 eV on V)", "starting_structure": "a measured one from the Crystallography Open Database"}, "ground_state": {"method": "r²SCAN+U", "program": "dft", "energy_above_hull_meV_per_atom": 0, "magnetic_order": "ferromagnetic", "kind_of_order_is_decided_in_this_method": false}, "notes_on_the_results": {"notes": ["Every transition is moved up by 1.08 eV, which makes the least direct gap 4.24 eV, as in HSE06. The band gap in HSE06 is 4.06 eV, and without a phonon or the flip of a spin nothing is absorbed between the two.", "The transition across r²SCAN+U's least direct gap, at L, is weak: its Kane energy 2|p|²/m is 0.08 eV, as a mean over polarisations (0.12 across c and 0.00 along c). The first transition at that point whose mean Kane energy is 1 eV or more lies 1.25 eV higher.", "The polarisations' onsets lie close together: their spread, from where one reaches 1 per μm to where all do, is 0.03 eV.", "Up to 11 eV, the mean ε₂, smoothed, has peaks of 1.4 at 4.4 eV, 6.6 at 5.8 eV, 4.7 at 7.2 eV and 4.5 at 9.0 eV.", "The remaining notes are on the crystal's structure and ground state.", "The magnetic order is undecided, since the lowest states are too close to rank with confidence.", "The gap depends on the order: in r²SCAN+U and on the same k-points, another state, with opposed spins and no net moment, has a gap that is 0.05 eV wider."]}, "run_times": {"this_property": ["HSE06 single point with band energies (14 atoms, 36 k-points, bands at 3 k-points, spin-polarised): 29 s on 16 vCPUs (Intel Xeon).", "r²SCAN+U single point with independent-particle optics, 2 runs (14 atoms, 288 k-points, spin-polarised): 20 s (1 k-point for the optics, 43 empty bands) and 5.1 min (65 empty bands) on 16 vCPUs (AMD EPYC).", "Together these used 95 vCPU-minutes."]}}